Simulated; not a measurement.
{"formula": "YZn3Mn4O12", "space_group": "Im-3", "property": "magnetocrystalline anisotropy and orbital moments", "method": {"name": "r²SCAN with spin–orbit coupling, by second variation with a local stand-in for r²SCAN's exchange–correlation kernel in the spins' response", "program": "dft", "known_error": "On 20 ferromagnetic metals in our tests, given their measured structures and orders, it had the measured easy direction for 15 and the anisotropy constant within a factor of two for 10, but another order can reverse its sign."}, "notes": ["The finest k-mesh has 216 points, with 114 empty bands and a smearing of 0.1 eV.", "By its cubic symmetry the crystal has no anisotropy of second order.", "The remaining notes are on the crystal's structure and ground state.", "r²SCAN+U can choose the wrong magnetic order, or give one to a crystal that really has none."], "caution": "The crystal's structure or ground state is in some doubt; see the notes after the results.", "values": {"anisotropy_constant_MJ_per_m3": null}, "structure": {"cell": {"a": 7.313}, "sites": [["Y", "2a", 0, 0, 0], ["Zn", "6b", 0, 0.5, 0.5], ["Mn", "8c", 0.25, 0.25, 0.25], ["O", "24g", 0, 0.183, 0.2951]], "relaxed_in": "r²SCAN+U (U = 1.7 eV on Mn)", "starting_structure": "a calculated one from the Open Quantum Materials Database"}, "ground_state": {"method": "r²SCAN+U", "program": "dft", "energy_above_hull_meV_per_atom": 89, "magnetic_order": "ferromagnetic"}, "notes_on_the_results": {"notes": ["None of the figures below is given as a value, since it is an oxide or a halide that comes out as a metal, which is often false and then spoils the anisotropy.", "Spin–orbit coupling is added to the collinear state by second variation. In r²SCAN the spin moments within atomic spheres are Mn 2.78 μB. This calculation leaves out the U, so its moments and gap differ from the ground state's. The net spin moment gives μ₀M = 0.77 T.", "Orbital moments within atomic spheres, in second variation, with the spins along a, and positive where parallel to the atom's spin: Mn −0.016 μB.", "The remaining notes are on the crystal's structure and ground state.", "The crystal comes out as a metal with its U, which suits insulators: a U favours moments, and an order of charges or orbitals that would open a gap can be missed."]}, "run_times": {"this_property": ["r²SCAN single point with force-theorem magnetic anisotropy (20 atoms, 6×6×6 k-mesh, spin-polarised): 15 s on 16 vCPUs (AMD EPYC)."]}}